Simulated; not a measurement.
{"property": "capture of carriers at a defect's level", "host": "wurtzite AlN", "formula": "AlN", "space_group": "P6_3mc", "defect": "Ti on a site of Al next to an interstitial H", "symbol": "Ti_Al–H_i", "level": "(+2/+1)", "method": "Every value is calculated by DFT, and not measured, in our plane-wave PAW DFT code. Each is under its method's name: the screened hybrid HSE06; DD-r²SCAN, which is r²SCAN with a share of 1/ε∞ = 0.236 of unscreened exact exchange; the middle-range hybrid HISS; or plain r²SCAN, whose gap is too narrow. The cell has 160 sites, on r²SCAN's lattice, with one mean-value k-point and smooth cutoffs centred on 480 eV (HSE06 and HISS) and 510 eV (DD-r²SCAN and r²SCAN). Each charge's start came from a search of many sites, shapes and spins in r²SCAN and HSE06, on an earlier build. HSE06 relaxed those starts. To find two states that a downhill path joins, one charge's structure is then given the other charge and relaxed. Each method relaxed both states at those spins, and followed each along the line through the minima, with closed shells kept unpolarised. Lower electronic states were searched for at both minima's structures, and not at the other points. The points take a looser SCF tolerance than the default, which moved a test's energy by under 0.2 meV. Where the carrier leaves its orbital on the defect, the difference of the two curves is extended as a straight line. Levels have Kumagai and Oba's correction (Phys. Rev. B 89, 195205), and count from that method's own band edges. The ions beyond the cell are added, as a second vibration that a point charge displaces, to the relaxation energies, Huang–Rhys factors, light, barriers and cross-sections. Cross-sections follow Alkauskas, Yan and Van de Walle (Phys. Rev. B 90, 075202), on each method's anharmonic curves. All take HSE06's electron–phonon coupling with the bands within 26 meV of the edge, uncorrected for the cell's charge, and a point charge's Sommerfeld factor at HSE06's harmonic mean mass. That analysis is by our own code. There is no spin–orbit coupling, dispersion term, vibrational entropy or narrowing of the gap by vibrations.", "lab_check": {"result": "This kind missed most of the marks that were set before it was compared with measurements. Only its levels passed. The figures are HSE06's, mostly for Si, Ge and GaN, and no gate oxide or silicon nitride was checked.", "levels": "Passed in HSE06 and DD-r²SCAN, and missed in the other two. 55 of 57 were found, and missed by 0.13 eV on average (10% of the gap), and by up to 0.67. DD-r²SCAN's missed by 0.13, HISS's by 0.18 and r²SCAN's by 0.28. Differences within a host missed by 0.14 eV, which is 90% of their mean size, though those over 0.2 eV had the right sign in 93% of pairs. The only three in oxides (Ga₂O₃ and ZnO) were all about 0.4 eV too shallow (34 to 71% of their depth). HSE06's gaps of GaN and AlN are 8% too narrow, and the other hybrids' 5 to 16% too wide. Oxides' gaps may be further off.", "relaxation_energies": "Missed. 20 were too large by 0.17 eV on average (53% of the measured mean), as an offset and not a factor, and the other hybrids' were larger still. In GaN about 0.07 eV of that comes from how the measured ones are defined. Changes within a host were good to 28%, and those over 0.1 eV had the right sign in 96% of pairs. Ten phonon energies were 37% too low, largely as they leave out the ions beyond the cell.", "light": "Missed. All 16 energies were too low, by 0.45 eV on average (17%; DD-r²SCAN's missed by 12% and HISS's by 11%) and by up to 1.3 in ZnO, though changes over 0.2 eV within a host all had the right sign. Ten widths in GaN were within 11% on average, but their order was unreliable.", "cross_sections": "Missed badly. 30 of 44 got a value. The 16 that release under three times their relaxation energy were off by a median factor of 10, and by up to 10⁵. The other 14 were off by a median factor of about 6,000, and by up to 10¹⁰ or more, nearly all too low, as were all 7 at attractive centres.", "barriers": "Missed. The cross-sections' own had a value for only 11, which missed by 0.02 eV on average, or as much as their size. Of the 16 classical barriers on the curves, 8 were under 0.1 eV, and the rest were 0.12 to 2.3 eV. So a high barrier or a small cross-section here doesn't show that the real capture is slow."}, "known_error": "A random sample, of 69 levels of 25 defects, was repeated in HSE06 in a cell about twice as large, at one k-point. In gaps over 2 eV the levels moved by 0.3% of the gap on average, the relaxation energies by 1.5% of their mean and the barriers by 5% of theirs. In narrower gaps those were 1.3%, 7% and 27%, the last mostly in a few cases. Cross-sections typically moved under twofold, but at worst by over 10⁵ (in Ge). By the later, fuller set of those repeats, about one in nine distances between the minima, and one in seven Huang–Rhys factors, moved by 10% or more. Searching 26 crossings in all coordinates changed their barriers by about 20% of their mean, and lowered 5 by over 0.1 eV. In a small cell, VASP's HSE06 repeated 172 sums of the two relaxation energies to 0.3% of their mean in the wider gaps, and to 0.5% in the narrower. In one more it ended in another electronic state, and was 55% higher. A barrier that rests on an extended curve is rough. Searching 61 defects again, with three times the random moves, found a lower state at 7 of their 183 stable charges (4%).", "definitions": "Q is the mass-weighted distance along the straight line from the higher charge's minimum (x = 0) to the lower's (x = 1). A charge's relaxation energy is its energy at the other's structure above its own minimum. Its phonon energy is from the cell's curvature along Q about that minimum, and its Huang–Rhys factor counts the phonons in its relaxation. A barrier on the curves is the least classical energy at which the two states meet, with the carrier at its band's edge. Tunnelling or a crossing off the line can make a real activation energy far lower, and a repulsive centre's field adds to it. Marcus's is (released − λ)²/4λ, for the mean relaxation energy λ, where the two are within twofold. A capture is inverted if it releases more than the final charge's relaxation energy. Light's energies are vertical ones, between the level and that band's edge. They're given where they lie in the gap and both charges keep the carrier on the defect, and don't show that it glows. A width is at half height, for a Gaussian. It takes one vibration along the line for all those in the cell, and so is narrower than they would give wherever soft and stiff ones both take part. A cross-section is for direct capture by many phonons alone, into one final structure, and is the coefficient over √(3kT/m), with the density-of-states mass. It leaves out capture through excited or hydrogen-like states, other vibrations, Auger capture and light, so a real one can be far larger. The carrier is taken to be in its band, though many oxides trap holes by themselves. A host's atom between the sites, with an empty site beside it, has sometimes just swung aside by about 1 Å, with its bonds whole. A small v is a vacancy.", "notes_with_values_in_HSE06_unless_they_name_another_method": ["Some of these results are doubtful; see the notes after them."], "band_gap_eV": {"HSE06": 5.59, "DD-r²SCAN": 6.65, "HISS": 6.62, "r²SCAN": 4.91}, "level_above_valence_band_eV": {"HSE06": 3.05, "DD-r²SCAN": 3.42, "HISS": 3.17, "r²SCAN": 2.73}, "distance_between_the_minima_u½Å": {"HSE06": 1.13, "DD-r²SCAN": 1.14, "HISS": 1.13, "r²SCAN": 1.13}, "longest_move_of_an_atom_Å": {"HSE06": 0.1, "DD-r²SCAN": 0.1, "HISS": 0.11, "r²SCAN": 0.11}, "part_of_each_relaxation_energy_from_ions_beyond_the_cell_eV": 0.2, "states": [{"charge": 2, "net_spin_μB": 0, "structure_in_HSE06": "One Ti lies on a 4-fold site of Al, with 4 N at 1.90 to 1.94 Å. One H lies between the sites, with 1 N at 1.03 Å. Those two atoms are 2.79 Å apart.", "relaxation_energy_eV": {"HSE06": 0.87, "DD-r²SCAN": 0.92, "HISS": 0.96, "r²SCAN": 0.81}, "phonon_energy_meV": {"HSE06": 70, "DD-r²SCAN": 71, "HISS": 74, "r²SCAN": 66}, "Huang_Rhys_factor": {"HSE06": 11.0, "DD-r²SCAN": 12.0, "HISS": 12.0, "r²SCAN": 11.0}}, {"charge": 1, "net_spin_μB": 1, "structure_in_HSE06": "One Ti lies on a 4-fold site of Al, with 4 N at 1.95 to 2.09 Å. One H lies between the sites, with 1 N at 1.03 Å. Those two atoms are 2.80 Å apart.", "relaxation_energy_eV": {"HSE06": 0.86, "DD-r²SCAN": 0.92, "HISS": 0.97, "r²SCAN": 0.79}, "phonon_energy_meV": {"HSE06": 64, "DD-r²SCAN": 66, "HISS": 69, "r²SCAN": 61}, "Huang_Rhys_factor": {"HSE06": 12.0, "DD-r²SCAN": 13.0, "HISS": 13.0, "r²SCAN": 12.0}}], "electron_capture": {"reaction": "Ti_Al–H_i(+2) + e⁻ → Ti_Al–H_i(+1)", "centre": "attractive", "energy_released_eV": {"HSE06": 2.54, "DD-r²SCAN": 3.23, "HISS": 3.44, "r²SCAN": 2.17}, "barrier_rests_on_an_extended_curve_in": "HSE06 and r²SCAN", "Marcus's_barrier_eV": {"HSE06": 0.81, "DD-r²SCAN": 1.45, "HISS": 1.59, "r²SCAN": 0.59}, "emitted_light_eV": {"HSE06": 1.68, "DD-r²SCAN": 2.31, "HISS": 2.48, "r²SCAN": 1.38}, "its_width_at_0_K_eV": {"HSE06": 0.6, "DD-r²SCAN": 0.63, "HISS": 0.66, "r²SCAN": 0.57}, "absorbed_light_that_frees_the_carrier_eV": {"HSE06": 3.42, "DD-r²SCAN": 4.15, "HISS": 4.41, "r²SCAN": 2.99}, "doubts_on_the_cross_section": "With the coupling at Ti_Al–H_i(+2) instead, HSE06 gives 1.6e-21 cm². An attractive centre often captures much faster through its hydrogen-like states.", "direct_multiphonon_cross_section_at_300_K_cm²": {"HSE06": 5.5e-19, "DD-r²SCAN": 2.1e-22, "HISS": 7.2e-23, "r²SCAN": 9.2e-18}, "its_range_among_the_hybrids_in_decades": 3.9, "in_HSE06": {"coupling_eV_per_u½Å": 0.068, "coupling_taken_at": "Ti_Al–H_i(+1)", "Sommerfeld_factor_at_300_K": 22.0, "coefficient_at_300_K_cm³_per_s": 1.2e-11, "cross_section_cm²": {"150 K": 6.2e-19, "450 K": 1e-18}, "its_activation_energy_near_300_K_eV": 0.02}}, "hole_capture": {"reaction": "Ti_Al–H_i(+1) + h⁺ → Ti_Al–H_i(+2)", "centre": "repulsive", "energy_released_eV": {"HSE06": 3.05, "DD-r²SCAN": 3.42, "HISS": 3.17, "r²SCAN": 2.73}, "Marcus's_barrier_eV": {"HSE06": 1.37, "DD-r²SCAN": 1.7, "HISS": 1.26, "r²SCAN": 1.16}, "emitted_light_eV": {"HSE06": 2.17, "DD-r²SCAN": 2.5, "HISS": 2.21, "r²SCAN": 1.92}, "its_width_at_0_K_eV": {"HSE06": 0.6, "DD-r²SCAN": 0.62, "HISS": 0.64, "r²SCAN": 0.57}, "absorbed_light_that_frees_the_carrier_eV": {"HSE06": 3.91, "DD-r²SCAN": 4.33, "HISS": 4.14, "r²SCAN": 3.53}, "doubts_on_the_cross_section": "In HSE06 the capture releases over three times its relaxation energy, where one vibration gives far too little, and other routes usually take over.", "direct_multiphonon_cross_section_at_300_K_cm²": {"HSE06": "under 1e-24", "DD-r²SCAN": "under 1e-24", "HISS": "under 1e-24", "r²SCAN": "under 1e-24"}, "in_HSE06": {"coupling_eV_per_u½Å": 0.0079, "coupling_taken_at": "Ti_Al–H_i(+2)", "Sommerfeld_factor_at_300_K": 0.0011}}, "agreement_between_methods": {"the_level_lies": {"in the gap's upper half": "HSE06, DD-r²SCAN and r²SCAN", "in the gap's lower half": "HISS"}, "the_lower_barrier_on_the_curves_is": {"the electron's": "HSE06, DD-r²SCAN and r²SCAN", "the hole's": "HISS"}, "the_electron's_capture_is": {"inverted": "HSE06, DD-r²SCAN, HISS and r²SCAN"}, "the_hole's_capture_is": {"inverted": "HSE06, DD-r²SCAN, HISS and r²SCAN"}, "range_of_λ_among_the_hybrids_as_percent_of_its_mean": 11}, "atoms_in_HSE06": {"orbital_that_takes_the_carrier": "By Löwdin's projections at x = 0.5 and one k-point, which can make like atoms differ, it has 82% on Ti1 (mostly d), and 0% on the half of the atoms that is furthest from the defect.", "bonds_and_near_distances_that_change_most_Å_from_+2_to_+1": ["N5–Ti1 1.939 → 2.090", "N4–Ti1 1.915 → 2.031", "N7–Ti1 2.990 → 2.878", "N3–Ti1 1.902 → 1.964", "Al4–N4 1.942 → 1.886", "N2–Ti1 1.895 → 1.948"], "columns": "atom | place at x = 0, in Å from the defect's middle | move to x = 1, in Å | moments at x = 0 and 1, in μB | Bader charges likewise", "nearest_atoms": ["Ti1 | 0.81 -0.80 -0.81 | 0.01 -0.05 -0.08 | 0.00 0.82 | 2.12 1.85", "H1 | -0.81 0.80 0.81 | 0.09 0.02 -0.04 | 0.00 0.00 | 0.36 0.37", "N1 | -0.75 1.79 1.10 | -0.01 0.00 0.01 | 0.00 0.00 | -2.12 -2.13", "N2 | 2.38 -1.71 -1.34 | 0.09 -0.04 -0.02 | 0.00 0.00 | -2.19 -2.29", "N3 | -0.78 -1.70 -1.34 | -0.09 -0.03 -0.02 | 0.00 0.01 | -2.20 -2.30", "N4 | 0.80 1.04 -1.36 | -0.01 0.09 -0.02 | 0.00 0.03 | -2.21 -2.33", "N5 | 0.80 -0.78 1.13 | 0.00 -0.01 0.07 | 0.00 0.03 | -2.22 -2.34", "Al1 | -2.45 0.98 1.83 | 0.02 -0.01 -0.01 | 0.00 0.00 | 2.48 2.48", "Al2 | 0.92 1.00 1.81 | 0.01 -0.03 0.01 | 0.00 0.01 | 2.48 2.48", "Al3 | -0.78 1.96 -0.90 | 0.01 0.01 -0.01 | 0.00 0.01 | 2.48 2.48", "N6 | -2.30 -0.77 1.15 | -0.01 -0.01 0.01 | 0.00 0.00 | -2.47 -2.47", "N7 | 0.80 -0.80 -3.80 | 0.00 0.00 0.03 | 0.00 0.00 | -2.48 -2.47", "Al4 | 0.81 1.01 -3.30 | 0.00 0.02 0.03 | 0.00 0.01 | 2.49 2.48"]}, "curves_in_HSE06": {"columns": "x | Q in u½Å | the cell's energy in eV above its own minimum, of Ti_Al–H_i(+2) | of Ti_Al–H_i(+1). Brackets mark a point that the curve leaves out, as one charge's electrons are changing their state there or before it, and a dash one that wasn't obtained.", "points": ["-1.71 | -1.93 | 2.622 | –", "-1.29 | -1.46 | 1.419 | –", "-0.87 | -0.98 | 0.618 | (2.408)", "-0.44 | -0.50 | 0.152 | 1.412", "0.00 | 0.00 | 0.000 | 0.664", "0.25 | 0.28 | 0.045 | 0.369", "0.50 | 0.57 | 0.177 | 0.162", "0.75 | 0.85 | 0.389 | 0.040", "1.00 | 1.13 | 0.675 | 0.000", "1.47 | 1.66 | 1.390 | 0.134", "1.99 | 2.25 | 2.452 | 0.589", "2.54 | 2.88 | 3.822 | 1.389", "3.14 | 3.55 | 5.555 | 2.589"]}, "host_crystal": {"primitive_cell_Å": ["3.1071 0.0000 0.0000", "-1.5536 2.6908 0.0000", "0.0000 0.0000 4.9789"], "supercell_matrix": [[-4, 0, 0], [1, -2, 2], [2, 5, 0]], "nearest_image_Å": 12.4, "means_over_directions_in_r²SCAN": {"optical_permittivity": 4.24, "static_permittivity": 8.23, "mean_longitudinal_optical_phonon_meV": 113}, "masses_of_one_band_and_valley_in_HSE06": {"electron": {"density_of_states": 0.3, "harmonic_mean": 0.3}, "hole": {"density_of_states": 1.6, "harmonic_mean": 0.64}}}, "notes_on_the_results": {"notes_with_values_in_HSE06_unless_they_name_another_method": ["This Ti_Al–H_i(+1) lies 0.44 eV above the lowest that was found at that charge, and so is metastable. The level between the two charges' lowest states is at 2.61 eV from the valence band's edge.", "Ti_Al–H_i(+1) is never the lowest charge (a negative U), by at least 0.34 eV: +2 and 0 are equal at 2.28 eV from the valence band's edge.", "In the search for starts this pair at +2 lay above its separated parts at every Fermi level, so there it isn't bound, and would last only while they can't move."]}, "run_times": ["HSE06 relaxation and search for lower electronic states in our DFT code, 4 runs (161 atoms): 19 to 62 s each on one H100.", "HSE06 in our DFT code: both charges' relaxations, the points of both curves, and the searches for lower electronic states (161 atoms): 178 s on one H100.", "HSE06 relaxation of the perfect supercell, and band edges in the primitive cell, in our DFT code (160 atoms): 16 s on one H200.", "HSE06 electron–phonon couplings with the band edges in our DFT code (161 atoms): 112 s on one H100.", "DD-r²SCAN in our DFT code: both charges' relaxations, the points of both curves, and the searches for lower electronic states (161 atoms): 254 s on one H100.", "DD-r²SCAN relaxation of the perfect supercell, and band edges in the primitive cell, in our DFT code (160 atoms): 17 s on one H200.", "HISS in our DFT code: both charges' relaxations, the points of both curves, and the searches for lower electronic states (161 atoms): 278 s on one H100.", "HISS relaxation of the perfect supercell, and band edges in the primitive cell, in our DFT code (160 atoms): 34 s on one H200.", "r²SCAN in our DFT code: both charges' relaxations, the points of both curves, and the searches for lower electronic states (161 atoms): 516 s on 32 vCPUs (Intel Xeon 6975P-C).", "r²SCAN relaxation of the perfect supercell, and band edges in the primitive cell, in our DFT code (160 atoms): 12 s on one H200."]}